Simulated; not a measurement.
{"formula": "RaHf(AsO4)2", "space_group": "C2/m", "property": "electric field gradients and quadrupole couplings", "method": {"name": "r²SCAN", "program": "dft", "known_error": "In our tests on 74 crystals, 83 quadrupole couplings of various elements lay typically 10% from the measured ones, and within 25% four times in five, though small ones can be far off."}, "notes": ["The gradients are for atoms at rest. Vzz is the tensor's principal value of largest size. A coupling is the size of eQVzz/h, for the isotope's tabulated quadrupole moment Q (Stone, IAEA, INDC(NDS)-0833, 2021). A site's number counts its element's sites in the structure's order.", "Spin–orbit coupling is left out, which can move the gradients at and beside Hf. In our tests it moved some heavy elements' by next to nothing, and Bi's in Bi₂Se₃ by over half.", "We haven't compared a gradient at Ra with measurement, so the known error doesn't cover it.", "The remaining notes are on the crystal's structure and ground state.", "Nearly all the compounds of Ra from which the hull is built are copies of like elements' compounds, so a missing competing phase is likelier than usual.", "The gap in r²SCAN is typically 20 to 30% too narrow, by our tests."], "structure": {"cell": {"a": 8.72, "b": 5.567, "c": 8.158, "beta": 93.85}, "sites": [["Ra", "2a", 0, 0, 0], ["Hf", "2c", 0, 0, 0.5], ["As", "4i", 0.368, 0, 0.7114], ["O", "4i", 0.2295, 0, 0.5588], ["O", "4i", 0.3117, 0, 0.9018], ["O", "8j", 0.0216, 0.2528, 0.3141]], "relaxed_in": "r²SCAN", "starting_structure": "a guess, made by putting other elements into another crystal's structure, with its cell estimated from like compounds, by learned potentials and a fit to DFT's volumes"}, "values": {"sites": {"Ra": {"Vzz_1e21_V_per_m2": -23.0, "asymmetry": 0.06}, "Hf": {"Vzz_1e21_V_per_m2": -13.3, "asymmetry": 0.27, "isotope": "177Hf", "quadrupole_coupling_size_MHz": 1085, "highest_NQR_line_MHz": 231}, "As": {"Vzz_1e21_V_per_m2": -6.74, "asymmetry": 0.03, "Vzz_axis": "towards a neighbouring O", "isotope": "75As", "quadrupole_coupling_size_MHz": 50.7, "highest_NQR_line_MHz": 25.4}, "O1": {"Vzz_1e21_V_per_m2": 12.7, "asymmetry": 0.11, "isotope": "17O", "quadrupole_coupling_size_MHz": 7.87, "highest_NQR_line_MHz": 2.35}, "O2": {"Vzz_1e21_V_per_m2": 13.4, "asymmetry": 0.02, "isotope": "17O", "quadrupole_coupling_size_MHz": 8.29, "highest_NQR_line_MHz": 2.49}, "O3": {"Vzz_1e21_V_per_m2": 11.8, "asymmetry": 0.12, "isotope": "17O", "quadrupole_coupling_size_MHz": 7.33, "highest_NQR_line_MHz": 2.19}}}, "ground_state": {"method": "r²SCAN", "program": "dft", "energy_above_hull_meV_per_atom": 0, "magnetic_order": "none"}, "notes_on_the_results": {"notes": ["By Löwdin's projections, As's p orbital along the axis of Vzz holds 0.66 electrons, and the two across it 0.66 each on average. These counts move charge from anions to cations, so they compare only between sites with like neighbours, and to about 0.03 electron. In our tests an imbalance of under 0.2 electron followed the gradient poorly."]}, "run_times": {"this_property": ["r²SCAN single point with electric field gradients (12 atoms, 196 k-points): 50 s on 4 vCPUs (Intel Xeon).", "r²SCAN single point (12 atoms, 196 k-points): 66 s on 4 vCPUs (Intel Xeon).", "Together these used 7.7 vCPU-minutes."]}}